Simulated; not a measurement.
{"formula": "MgSnAsP", "space_group": "Cc", "property": "Mössbauer parameters", "of": {"nucleus": "119Sn"}, "method": {"name": "r²SCAN+rVV10", "program": "dft", "known_error": "In our tests its isomer shifts missed 27 measured ones by 0.12 mm/s on average, and its splittings were typically a quarter off, and too large for tin(II)."}, "notes": ["The parameters are for atoms at rest. Velocities are for the γ ray of 23.87 keV. The splitting has the sign of eQVzz, for the excited level's tabulated quadrupole moment Q of −132 mb (Stone, IAEA, INDC(NDS)-0833, 2021).", "The isomer shift is against CaSnO₃ or SnO₂, from the density at the nucleus by a straight line that is fitted to the measured shifts of 27 sites. How well it ranks similar crystals hasn't been tested.", "Spin–orbit coupling is left out, which can move the gradients at and beside Sn. In our tests it moved some heavy elements' by next to nothing, and Bi's in Bi₂Se₃ by over half.", "The remaining notes are on the crystal's structure and ground state.", "The gap in r²SCAN+rVV10 is typically 20 to 30% too narrow, by our tests."], "structure": {"cell": {"a": 8.455, "b": 8.457, "c": 7.181, "beta": 125.78}, "sites": [["Mg", "4a", 0, 0.1332, 0], ["Sn", "4a", 0.0102, 0.3784, 0.5001], ["As", "4a", 0.131, 0.1234, 0.7495], ["P", "4a", 0.1301, 0.3782, 0.2507]], "relaxed_in": "r²SCAN+rVV10", "starting_structure": "a calculated one from the Open Quantum Materials Database"}, "values": {"sites": {"Sn": {"isomer_shift_mm_per_s": 1.65, "quadrupole_splitting_mm_per_s": -0.04, "Vzz_1e21_V_per_m2": 0.46, "asymmetry": 0.34, "Vzz_axis": "at 59° to its shortest bond (to P)"}}}, "ground_state": {"method": "r²SCAN+rVV10", "program": "dft", "energy_above_hull_meV_per_atom": 2, "magnetic_order": "none"}, "notes_on_the_results": {"notes": ["By Löwdin's projections, Sn's valence shell holds 1.26 s and 2.22 p electrons, of which the p orbital along the axis of Vzz holds 0.74 electrons, and the two across it 0.74 each on average. These counts move charge from anions to cations, so they compare only between sites with like neighbours, and to about 0.03 electron. In our tests an imbalance of under 0.2 electron followed the gradient poorly. In a few test crystals an s electron was worth about +3.6 mm/s of shift, and a p electron −0.4."]}, "run_times": {"this_property": ["r²SCAN+rVV10 single point with electric field gradients (8 atoms, 200 k-points): 36 s on 4 vCPUs (AMD EPYC).", "r²SCAN+rVV10 single point (8 atoms, 200 k-points): 37 s on 4 vCPUs (AMD EPYC).", "Together these used 4.9 vCPU-minutes."]}}